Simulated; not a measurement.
{"formula": "La4YTe5", "space_group": "I4/m", "property": "Bader charges", "method": {"name": "r²SCAN+rVV10, with Bader's analysis of the density", "program": "our DFT code", "known_error": "In our tests on over 100 crystals, our DFT code's and VASP's mean charges of an element differed by 0.01 e in the median, and by about 0.3 e at most, in perchlorates, where our DFT code's match a calculation with all the electrons."}, "notes": ["A Bader charge is not an oxidation state: in a salt it's usually smaller, and in an alloy it also counts how the atoms share the space.", "Our own script averages the atoms' charges, and gives any maximum of the density on a bond between two like atoms of a non-metal or metalloid to those atoms.", "Electrons between the atoms, as in an electride, count as an atom's unless the density has a maximum there.", "The values leave out spin–orbit coupling."], "values": {"mean_charges_e": {"La": 1.47, "Y": 1.69, "Te": -1.51}, "mean_basin_volumes_Å3": {"La": 24.7, "Y": 17.9, "Te": 42.1}}, "structure": {"cell": {"a": 10.11, "c": 6.406}, "sites": [["La", "8h", 0.195, 0.4057, 0], ["Y", "2a", 0, 0, 0], ["Te", "2b", 0, 0, 0.5], ["Te", "8h", 0.1006, 0.712, 0]], "relaxed_in": "r²SCAN+rVV10", "starting_structure": "a calculated one from the Alexandria database"}, "ground_state": {"method": "r²SCAN+rVV10", "program": "our DFT code", "energy_above_hull_meV_per_atom": 13, "magnetic_order": "none"}, "run_times": {"this_property": ["Our DFT code, r²SCAN+rVV10 single point with Bader charges (10 atoms, 320 k-points): 17 s on 16 vCPUs (AMD EPYC)."]}}